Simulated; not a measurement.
{"formula": "C40H20F8N4O8", "space_group": "P-1", "property": "electric field gradients and quadrupole couplings", "method": {"name": "r²SCAN+rVV10", "program": "dft", "known_error": "In our tests on 74 crystals, 83 quadrupole couplings of various elements lay typically 10% from the measured ones, and within 25% four times in five, though small ones can be far off."}, "notes": ["The gradients are for atoms at rest. Vzz is the tensor's principal value of largest size. A coupling is the size of eQVzz/h, for the isotope's tabulated quadrupole moment Q (Stone, IAEA, INDC(NDS)-0833, 2021). A site's number counts its element's sites in the structure's order.", "Our tests had no ²H, and no ¹⁴N in a molecule. Where water or a CH₃, NH₃ or NH₄ group turns, a measured coupling is an average, and can be far smaller.", "The remaining notes are on the crystal's structure and ground state.", "In a crystal of molecules, the gap in r²SCAN+rVV10 was typically 35 to 45% narrower than by G₀W₀ in our tests."], "caution": "Some of these results are doubtful; see the notes after them.", "structure": {"cell": {"a": 7.783, "b": 7.732, "c": 13.336, "alpha": 96.91, "beta": 97.26, "gamma": 90.23}, "sites": [["C", "2i", 0.0283, 0.1127, 0.1389], ["C", "2i", 0.0222, 0.732, 0.3074], ["C", "2i", 0.0262, 0.1112, 0.6388], ["C", "2i", 0.0551, 0.5663, 0.7654], ["C", "2i", 0.1118, 0.4102, 0.2054], ["C", "2i", 0.1048, 0.4031, 0.7163], ["C", "2i", 0.1497, 0.2466, 0.1556], ["C", "2i", 0.132, 0.8591, 0.8274], ["C", "2i", 0.1915, 0.7059, 0.2785], ["C", "2i", 0.1922, 0.0976, 0.614], ["C", "2i", 0.2348, 0.5509, 0.2293], ["C", "2i", 0.3098, 0.2378, 0.6454], ["C", "2i", 0.3333, 0.5592, 0.9973], ["C", "2i", 0.3362, 0.4379, 0.4624], ["C", "2i", 0.3599, 0.5856, 0.5326], ["C", "2i", 0.3635, 0.3882, 0.96], ["C", "2i", 0.4328, 0.8574, 0.0815], ["C", "2i", 0.4492, 0.1877, 0.3512], ["C", "2i", 0.4689, 0.6746, 0.0381], ["C", "2i", 0.4761, 0.3497, 0.4273], ["H", "2i", 0.0566, -0.0136, 0.1009], ["H", "2i", 0.0689, 0.9943, 0.3823], ["H", "2i", 0.2318, 0.9589, 0.8356], ["H", "2i", 0.2345, -0.0188, 0.5712], ["H", "2i", 0.2763, 0.2248, 0.1315], ["H", "2i", 0.2839, 0.8138, 0.2977], ["H", "2i", 0.2878, 0.6892, 0.7554], ["H", "2i", 0.3652, 0.5298, 0.2101], ["H", "2i", 0.4424, 0.2254, 0.6287], ["H", "2i", 0.5028, 1.0257, 0.2079], ["O", "2i", 0.331, 0.9485, 0.0359], ["O", "2i", 0.3632, 0.0666, 0.3724], ["O", "2i", 0.4791, 0.1017, 0.8289], ["O", "2i", 0.4807, 0.8083, 0.7306], ["N", "2i", 0.1689, 0.7031, 0.7823], ["N", "2i", 0.2689, 0.3871, 0.6949], ["F", "2i", 0.1694, 0.6089, 0.9976], ["F", "2i", 0.174, 0.381, 0.4291], ["F", "2i", 0.2189, 0.6665, 0.5617], ["F", "2i", 0.2267, 0.2838, 0.9249]], "relaxed_in": "r²SCAN+rVV10", "starting_structure": "a measured one from the Crystallography Open Database"}, "values": {"sites": {"C1": {"Vzz_1e21_V_per_m2": 2.95, "asymmetry": 0.23}, "C2": {"Vzz_1e21_V_per_m2": 2.99, "asymmetry": 0.12}, "C3": {"Vzz_1e21_V_per_m2": 3.86, "asymmetry": 0.18}, "C4": {"Vzz_1e21_V_per_m2": -2.88, "asymmetry": 0.39}, "C5": {"Vzz_1e21_V_per_m2": 2.75, "asymmetry": 0.24}, "C6": {"Vzz_1e21_V_per_m2": 2.03, "asymmetry": 0.61}, "C7": {"Vzz_1e21_V_per_m2": 4.43, "asymmetry": 0.14}, "C8": {"Vzz_1e21_V_per_m2": -3.64, "asymmetry": 0.92}, "C9": {"Vzz_1e21_V_per_m2": 3.5, "asymmetry": 0.36}, "C10": {"Vzz_1e21_V_per_m2": 3.25, "asymmetry": 0.1}, "C11": {"Vzz_1e21_V_per_m2": 2.68, "asymmetry": 0.48}, "C12": {"Vzz_1e21_V_per_m2": 3.47, "asymmetry": 0.5}, "C13": {"Vzz_1e21_V_per_m2": 3.87, "asymmetry": 0.71}, "C14": {"Vzz_1e21_V_per_m2": 4.06, "asymmetry": 0.62}, "C15": {"Vzz_1e21_V_per_m2": 4.18, "asymmetry": 0.6}, "C16": {"Vzz_1e21_V_per_m2": 3.88, "asymmetry": 0.71}, "C17": {"Vzz_1e21_V_per_m2": 3.13, "asymmetry": 0.58}, "C18": {"Vzz_1e21_V_per_m2": 3.19, "asymmetry": 0.34}, "C19": {"Vzz_1e21_V_per_m2": 1.33, "asymmetry": 0.08}, "C20": {"Vzz_1e21_V_per_m2": 1.4, "asymmetry": 0.04}, "H1": {"Vzz_1e21_V_per_m2": 2.86, "asymmetry": 0.04, "isotope": "2H", "quadrupole_coupling_size_MHz": 0.198, "highest_NQR_line_MHz": 0.151}, "H2": {"Vzz_1e21_V_per_m2": 2.72, "asymmetry": 0.04, "isotope": "2H", "quadrupole_coupling_size_MHz": 0.188, "highest_NQR_line_MHz": 0.143}, "H3": {"Vzz_1e21_V_per_m2": 2.76, "asymmetry": 0.09, "isotope": "2H", "quadrupole_coupling_size_MHz": 0.19, "highest_NQR_line_MHz": 0.147}, "H4": {"Vzz_1e21_V_per_m2": 2.89, "asymmetry": 0.05, "isotope": "2H", "quadrupole_coupling_size_MHz": 0.2, "highest_NQR_line_MHz": 0.152}, "H5": {"Vzz_1e21_V_per_m2": 2.81, "asymmetry": 0.03, "isotope": "2H", "quadrupole_coupling_size_MHz": 0.194, "highest_NQR_line_MHz": 0.147}, "H6": {"Vzz_1e21_V_per_m2": 2.65, "asymmetry": 0.05, "isotope": "2H", "quadrupole_coupling_size_MHz": 0.183, "highest_NQR_line_MHz": 0.14}, "H7": {"Vzz_1e21_V_per_m2": 2.62, "asymmetry": 0.11, "isotope": "2H", "quadrupole_coupling_size_MHz": 0.181, "highest_NQR_line_MHz": 0.141}, "H8": {"Vzz_1e21_V_per_m2": 2.82, "asymmetry": 0.07, "isotope": "2H", "quadrupole_coupling_size_MHz": 0.195, "highest_NQR_line_MHz": 0.149}, "H9": {"Vzz_1e21_V_per_m2": 2.79, "asymmetry": 0.06, "isotope": "2H", "quadrupole_coupling_size_MHz": 0.193, "highest_NQR_line_MHz": 0.147}, "H10": {"Vzz_1e21_V_per_m2": 1.23, "asymmetry": 0.1, "isotope": "2H", "quadrupole_coupling_size_MHz": 0.085, "highest_NQR_line_MHz": 0.066}, "O1": {"Vzz_1e21_V_per_m2": -14.4, "asymmetry": 0.09, "isotope": "17O", "quadrupole_coupling_size_MHz": 8.9, "highest_NQR_line_MHz": 2.67}, "O2": {"Vzz_1e21_V_per_m2": -14.2, "asymmetry": 0.16, "isotope": "17O", "quadrupole_coupling_size_MHz": 8.79, "highest_NQR_line_MHz": 2.62}, "O3": {"Vzz_1e21_V_per_m2": 12.1, "asymmetry": 0.15, "isotope": "17O", "quadrupole_coupling_size_MHz": 7.52, "highest_NQR_line_MHz": 2.25}, "O4": {"Vzz_1e21_V_per_m2": 10.5, "asymmetry": 0.81, "isotope": "17O", "quadrupole_coupling_size_MHz": 6.51, "highest_NQR_line_MHz": 1.78}, "N1": {"Vzz_1e21_V_per_m2": 2.37, "asymmetry": 0.26, "Vzz_axis": "at 85° to the line to its nearest atom, an H", "isotope": "14N", "quadrupole_coupling_size_MHz": 1.17, "highest_NQR_line_MHz": 0.954}, "N2": {"Vzz_1e21_V_per_m2": -9.36, "asymmetry": 0.23, "Vzz_axis": "at 56° to its shortest bond (to C)", "isotope": "14N", "quadrupole_coupling_size_MHz": 4.63, "highest_NQR_line_MHz": 3.73}, "F1": {"Vzz_1e21_V_per_m2": 28.7, "asymmetry": 0.17}, "F2": {"Vzz_1e21_V_per_m2": 28.4, "asymmetry": 0.16}, "F3": {"Vzz_1e21_V_per_m2": 28.3, "asymmetry": 0.15}, "F4": {"Vzz_1e21_V_per_m2": 28.8, "asymmetry": 0.16}}}, "ground_state": {"method": "r²SCAN+rVV10", "program": "dft", "energy_above_hull_meV_per_atom": 297, "magnetic_order": "none"}, "notes_on_the_results": {"notes": ["By Löwdin's projections, N1's p orbital along the axis of Vzz holds 1.19 electrons, and the two across it 1.37 each on average; N2's p orbital along the axis of Vzz holds 1.62 electrons, and the two across it 1.15 each on average. These counts move charge from anions to cations, so they compare only between sites with like neighbours, and to about 0.03 electron. In our tests such counts followed large changes of a gradient, but not always those of about 10%.", "Where the asymmetry is near 1, Vzz's sign and axis say little.", "The remaining notes are on the crystal's structure and ground state.", "Its volume ends 6% smaller than in the measured structure from which it began. The calculation leaves out thermal and zero-point expansion."]}, "run_times": {"this_property": ["r²SCAN+rVV10 single point with electric field gradients (80 atoms, 60 k-points): 61 s on 16 vCPUs (Intel Xeon).", "r²SCAN+rVV10 single point (80 atoms, 60 k-points): 1.8 min on 16 vCPUs (Intel Xeon).", "Together these used 45 vCPU-minutes."]}}